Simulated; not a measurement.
{"material": "amorphous SiO₂/largely crystalline HfO₂ with an oxide layer of 75% Ag and 25% Mo", "family": "dipole layers between amorphous silica and largely crystalline hafnia", "design": {"dopant": "Mo", "codopant": "Ag", "share": 75}, "added_cations_1e14_per_cm2": {"Ag": 5.44, "Mo": 1.81}, "method": "Learned potentials made this structure. NEP89 quenched the two films, and PET-MAD relaxed them, and then, with every mass set to 25 u, melted the middle of the stack at 5000 K, held it at 3200 K for 4.5 ps, cooled it to 1400 K in 9 ps and then to 100 K, and relaxed it. r²SCAN at 500 eV (PAW, Γ point, dipole correction) then relaxed it for up to 12 steps, towards 0.12 eV/Å. Atoms tagged 0 stayed where the potentials put them, and those tagged 2 moved as one body. The undoped stacks' and crystalline oxides' values were calculated beforehand in the DFT code, with the same PAW files. A threshold shift is the vacuum step of a blank, which is the same stack with a layer of HfO₂, less this stack's.", "check_against_measurements": "This method missed its check: for six elements, differences between mean shifts were 0.32 V off, where 0.25 was allowed and predicting no change gives 0.44. That supports a large change's direction, and not its size. The other quantities are unchecked. No measured shift was compared for Ag. No measured shift was compared for Mo.", "limits": "There is no silicon channel, gate metal or fixed charge, and the layer was put at the interface by hand. The potentials have no explicit long-range electrostatics. PET-MAD's energies favour large dipoles more than r²SCAN's do, so it probably exaggerates differences between layers. The slab's free faces can set its gap. The melt's height is fixed by an assumed volume for each oxide, which the added thickness mostly repeats.", "note": "This is one small glass. Its step scatters from glass to glass by 0.6 to 1.2 V, depending on the layer, so only the mean of many is a prediction. A state's shares are as the DFT code divides it among the atoms, and another division would give other shares.", "zero_of_the_shifts": "The blank only adds HfO₂ to HfO₂, which should shift nothing, yet its vacuum step lies 0.26 ± 0.05 V from that of the stack with no layer, for an unknown cause. So the zero of these shifts is unsure by about that much, and those from the blank were mostly more negative than the measured ones.", "threshold_shift_of_all_cells_V": {"mean": -0.892, "standard_error": 0.084, "cells": 124, "mean_from_the_stack_with_no_layer": -0.617}, "r2SCAN": {"vacuum_step_hafnia_less_silica_eV": -0.653, "slab_gap_eV": 2.117, "highest_filled_state_shares": {"Si": 0.0, "O": 0.46, "Hf": 0.02, "Ag": 0.51, "Mo": 0.0}, "lowest_empty_state_shares": {"Si": 0.0, "O": 0.38, "Hf": 0.05, "Ag": 0.02, "Mo": 0.56}, "threshold_shift_V": -0.766, "largest_force_left_eV_per_angstrom": 0.103, "dopants": {"Ag": {"effective_coordination_number": 2.86, "oxygen_bond_angstrom": 2.25, "share_of_its_oxygens_on_Si": 0.5, "share_of_its_oxygens_on_Hf": 0.57}, "Mo": {"effective_coordination_number": 4.66, "oxygen_bond_angstrom": 1.852, "share_of_its_oxygens_on_Si": 0.09, "share_of_its_oxygens_on_Hf": 0.82}}, "Si_O_Si_bridges": 45, "oxygens_on_one_Si": 6, "O_O_bonds": 0}, "structure_from_the_learned_potentials": {"cell_angstrom": [10.5, 10.5, 29.0], "elements": "Si O O Si Si Si Si O O Si Si O Si O O O O O O Si O O Si O O O O Si O Si O Si O O O O O O Si O O O Si O Si O Si Si O Si O Si Si O O Si O O O O O O O Si O Si O O O O O O O O O Hf Hf Hf O O O Hf O Hf O Hf O Hf Hf Hf O O O Hf O O Hf Hf O O Hf Hf O O O Hf O O Hf O O Hf O O O O O Hf Hf O O Hf O O Hf O O Hf Hf O O O O O O O O O O O Hf O O O Ag Ag O O Ag O O Ag O O Mo O Mo O Ag O Ag", "tags": "00011000001101010111011001100101111101110100111110001101111001001010101012121222221222212211211211212121112211121121212211221222211121121121112211111111111111111", "positions_angstrom": [[0.76, 0.581, 5.892], [4.452, 4.374, 8.058], [8.65, 3.185, 6.781], [3.308, 3.354, 12.177], [9.912, 5.367, 10.229], [4.683, 7.5, 6.592], [5.706, 1.906, 5.985], [0.191, 9.733, 6.599], [2.17, 0.05, 5.24], [8.631, 1.666, 6.192], [6.206, 7.149, 10.55], [4.605, 7.414, 10.364], [9.533, 9.768, 7.741], [10.246, 4.156, 13.617], [4.379, 6.017, 5.979], [8.65, 5.455, 11.219], [1.183, 1.844, 6.817], [2.457, 10.439, 11.783], [6.244, 5.932, 11.643], [8.062, 1.929, 12.288], [5.341, 3.475, 5.72], [5.916, 10.25, 9.255], [7.434, 4.916, 12.123], [3.704, 10.429, 7.495], [3.813, 7.754, 7.947], [5.112, 10.2, 11.744], [10.338, 6.908, 9.876], [9.352, 4.511, 7.385], [2.787, 3.875, 6.081], [0.253, 3.43, 12.261], [4.206, 8.718, 5.601], [9.04, 4.645, 14.621], [10.287, 9.564, 9.195], [7.773, 5.141, 13.693], [7.88, 1.5, 13.827], [7.518, 0.712, 11.285], [7.197, 1.58, 5.442], [6.923, 8.547, 11.038], [3.224, 4.337, 9.179], [9.989, 0.874, 15.796], [8.646, 0.603, 7.435], [3.607, 3.876, 10.665], [1.56, 3.396, 7.029], [2.054, 3.38, 8.574], [3.292, 7.337, 9.395], [1.762, 2.898, 12.448], [0.483, 8.412, 10.13], [3.821, 0.655, 11.398], [2.083, 8.315, 9.808], [7.62, 7.162, 7.74], [9.89, 1.242, 5.199], [4.726, 0.668, 8.525], [6.452, 10.086, 10.788], [4.11, 1.944, 12.315], [8.622, 8.436, 7.737], [1.587, 9.409, 12.708], [7.016, 6.751, 9.199], [3.859, 1.119, 9.824], [3.928, 4.329, 13.286], [9.582, 4.357, 8.981], [0.354, 4.46, 6.75], [0.372, 8.872, 11.692], [4.675, 0.869, 5.265], [4.265, 4.461, 6.434], [1.013, 10.193, 14.008], [3.661, 10.243, 5.87], [2.672, 5.85, 9.33], [8.454, 5.859, 7.156], [9.628, 2.306, 11.889], [5.608, 1.663, 7.602], [7.198, 3.311, 11.919], [6.298, 7.531, 6.853], [0.574, 8.544, 16.058], [6.485, 1.604, 23.799], [0.696, 6.932, 18.629], [5.047, 1.603, 22.273], [7.865, 1.697, 16.017], [10.302, 5.098, 22.269], [6.159, 10.352, 21.986], [8.93, 5.097, 23.737], [3.633, 6.858, 21.794], [10.297, 1.602, 22.27], [10.436, 1.26, 20.14], [5.044, 8.604, 22.279], [3.631, 10.356, 21.791], [7.632, 10.351, 23.371], [8.891, 3.343, 21.786], [1.866, 0.119, 19.632], [7.635, 6.851, 23.371], [7.636, 3.348, 23.369], [8.388, 0.019, 17.494], [0.512, 4.576, 11.115], [3.674, 8.608, 23.751], [0.636, 6.279, 16.727], [10.172, 5.182, 20.211], [8.885, 6.853, 21.786], [5.757, 6.827, 19.367], [5.681, 10.376, 19.574], [1.233, 8.603, 23.798], [5.828, 10.181, 17.584], [2.382, 6.853, 23.375], [0.554, 3.57, 19.256], [6.168, 3.351, 21.978], [2.13, 2.222, 19.548], [9.911, 8.708, 20.175], [3.762, 3.397, 19.617], [0.918, 3.35, 21.978], [6.491, 5.099, 23.799], [9.027, 10.433, 19.508], [8.837, 7.655, 17.553], [2.332, 6.214, 15.782], [2.384, 3.351, 23.372], [2.267, 4.775, 19.83], [5.078, 8.555, 20.232], [0.911, 6.853, 21.985], [2.427, 8.149, 13.198], [0.909, 10.354, 21.985], [9.242, 6.866, 19.572], [2.38, 10.354, 23.375], [8.926, 8.603, 23.741], [5.832, 1.344, 15.555], [4.335, 1.012, 16.945], [3.675, 1.603, 23.747], [3.64, 3.349, 21.79], [7.388, 3.114, 19.383], [6.16, 6.854, 21.987], [1.238, 5.1, 23.798], [10.296, 8.604, 22.271], [5.051, 5.1, 22.274], [2.13, 8.763, 20.19], [5.165, 4.928, 20.098], [7.392, 8.953, 19.328], [8.882, 10.354, 21.784], [7.541, 5.81, 19.318], [5.072, 1.838, 20.156], [6.486, 8.602, 23.801], [6.877, 2.577, 17.613], [9.691, 5.932, 15.347], [1.233, 1.606, 23.8], [7.444, 1.132, 19.885], [2.364, 6.865, 19.86], [3.7, 0.158, 18.724], [3.679, 5.102, 23.743], [8.925, 1.598, 23.744], [0.676, 6.784, 13.711], [3.238, 4.369, 16.396], [3.862, 6.746, 18.639], [9.162, 3.113, 18.793], [4.208, 7.154, 16.296], [4.048, 2.857, 17.645], [6.111, 7.516, 17.425], [6.093, 10.218, 13.903], [2.645, 0.413, 16.038], [0.734, 4.426, 17.483], [7.474, 8.796, 17.193], [7.332, 9.064, 15.486], [0.865, 10.278, 15.961], [8.557, 3.497, 15.62], [3.463, 6.361, 13.199], [0.828, 10.402, 17.94], [5.136, 3.112, 14.572]]}, "structure_after_r2SCAN": {"cell_angstrom": [10.5, 10.5, 29.0], "elements": "Si O O Si Si Si Si O O Si Si O Si O O O O O O Si O O Si O O O O Si O Si O Si O O O O O O Si O O O Si O Si O Si Si O Si O Si Si O O Si O O O O O O O Si O Si O O O O O O O O O Hf Hf Hf O O O Hf O Hf O Hf O Hf Hf Hf O O O Hf O O Hf Hf O O Hf Hf O O O Hf O O Hf O O Hf O O O O O Hf Hf O O Hf O O Hf O O Hf Hf O O O O O O O O O O O Hf O O O Ag Ag O O Ag O O Ag O O Mo O Mo O Ag O Ag", "tags": "00011000001101010111011001100101111101110100111110001101111001001010101012121222221222212211211211212121112211121121212211221222211121121121112211111111111111111", "positions_angstrom": [[0.76, 0.581, 5.892], [4.452, 4.374, 8.058], [8.65, 3.185, 6.781], [3.25, 3.427, 12.181], [9.894, 5.388, 10.213], [4.683, 7.5, 6.592], [5.706, 1.906, 5.985], [0.191, 9.733, 6.599], [2.17, 0.05, 5.24], [8.631, 1.666, 6.192], [6.148, 7.161, 10.519], [4.554, 7.444, 10.352], [9.533, 9.768, 7.741], [10.11, 4.113, 13.557], [4.379, 6.017, 5.979], [8.623, 5.521, 11.187], [1.183, 1.844, 6.817], [2.386, 10.575, 11.595], [6.163, 5.886, 11.525], [8.037, 1.961, 12.138], [5.341, 3.475, 5.72], [5.876, 10.204, 9.225], [7.362, 4.881, 11.964], [3.704, 10.429, 7.495], [3.813, 7.754, 7.947], [5.045, 10.271, 11.675], [10.317, 6.918, 9.817], [9.352, 4.511, 7.385], [2.787, 3.875, 6.081], [0.204, 3.434, 12.22], [4.206, 8.718, 5.601], [8.904, 4.703, 14.492], [10.275, 9.59, 9.191], [7.578, 5.017, 13.561], [7.813, 1.665, 13.695], [7.505, 0.684, 11.211], [7.197, 1.58, 5.442], [6.849, 8.544, 11.054], [3.219, 4.344, 9.173], [9.886, 1.12, 15.565], [8.646, 0.603, 7.435], [3.586, 3.904, 10.659], [1.56, 3.396, 7.029], [2.054, 3.38, 8.574], [3.263, 7.335, 9.376], [1.716, 2.929, 12.438], [0.469, 8.41, 10.083], [3.788, 0.772, 11.346], [2.058, 8.324, 9.752], [7.62, 7.162, 7.74], [9.89, 1.242, 5.199], [4.726, 0.668, 8.525], [6.405, 10.08, 10.764], [4.073, 2.024, 12.318], [8.622, 8.436, 7.737], [1.581, 9.56, 12.592], [6.991, 6.777, 9.185], [3.898, 1.237, 9.782], [3.782, 4.501, 13.228], [9.582, 4.357, 8.981], [0.354, 4.46, 6.75], [0.387, 8.843, 11.65], [4.675, 0.869, 5.265], [4.265, 4.461, 6.434], [0.872, 10.405, 13.76], [3.661, 10.243, 5.87], [2.644, 5.853, 9.292], [8.454, 5.859, 7.156], [9.611, 2.314, 11.752], [5.608, 1.663, 7.602], [7.178, 3.299, 11.633], [6.298, 7.531, 6.853], [0.334, 8.751, 15.753], [6.238, 1.829, 23.466], [0.474, 7.178, 18.323], [4.8, 1.828, 21.94], [7.693, 1.858, 15.839], [10.056, 5.324, 21.936], [5.913, 10.577, 21.653], [8.683, 5.322, 23.404], [3.387, 7.084, 21.46], [10.05, 1.828, 21.937], [10.222, 1.456, 19.807], [4.798, 8.83, 21.946], [3.385, 10.581, 21.458], [7.386, 10.577, 23.038], [8.645, 3.568, 21.452], [1.685, 0.334, 19.348], [7.388, 7.076, 23.038], [7.389, 3.573, 23.036], [8.207, 0.234, 17.211], [0.487, 4.626, 11.121], [3.427, 8.833, 23.418], [0.365, 6.576, 16.416], [9.935, 5.41, 19.882], [8.638, 7.078, 21.453], [5.519, 7.037, 19.041], [5.462, 10.596, 19.25], [0.986, 8.828, 23.465], [5.639, 10.364, 17.262], [2.136, 7.078, 23.042], [0.288, 3.801, 18.907], [5.922, 3.576, 21.645], [1.887, 2.456, 19.178], [9.688, 8.931, 19.856], [3.508, 3.624, 19.282], [0.672, 3.576, 21.645], [6.244, 5.324, 23.466], [8.788, 10.655, 19.221], [8.632, 7.842, 17.251], [2.063, 6.473, 15.499], [2.138, 3.576, 23.039], [2.032, 5.002, 19.525], [4.859, 8.779, 19.896], [0.665, 7.078, 21.652], [2.519, 8.42, 13.176], [0.663, 10.579, 21.652], [9.009, 7.092, 19.254], [2.134, 10.579, 23.042], [8.679, 8.828, 23.408], [5.674, 1.585, 15.283], [4.158, 1.252, 16.634], [3.429, 1.828, 23.414], [3.394, 3.574, 21.456], [7.099, 3.33, 19.131], [5.914, 7.079, 21.654], [0.992, 5.325, 23.465], [10.05, 8.829, 21.938], [4.805, 5.325, 21.941], [1.925, 8.984, 19.916], [4.951, 5.131, 19.765], [7.177, 9.155, 19.007], [8.635, 10.579, 21.451], [7.303, 6.052, 18.997], [4.839, 2.078, 19.834], [6.239, 8.827, 23.468], [6.576, 2.755, 17.378], [9.475, 6.12, 15.011], [0.986, 1.831, 23.466], [7.205, 1.336, 19.606], [2.121, 7.089, 19.531], [3.517, 0.403, 18.416], [3.432, 5.327, 23.41], [8.679, 1.823, 23.411], [0.535, 6.985, 13.428], [2.951, 4.643, 16.15], [3.627, 6.964, 18.314], [8.883, 3.326, 18.533], [4.018, 7.355, 15.926], [3.801, 3.106, 17.301], [5.914, 7.686, 17.09], [5.846, 10.386, 13.806], [2.508, 0.618, 15.731], [0.459, 4.691, 17.17], [7.254, 8.981, 16.899], [7.206, 9.26, 15.194], [0.713, 10.487, 15.702], [8.437, 3.663, 15.601], [3.316, 6.528, 13.098], [0.727, 10.564, 17.635], [5.256, 3.641, 14.6]]}, "run_times": ["melt and quench of 2 cells with the learned potential PET-MAD, 64 runs (161 atoms): 1,907 to 6,423 s each on 4 vCPUs (AMD EPYC, Intel Xeon).", "r²SCAN relaxation, 124 runs (161 atoms): 119 to 1,151 s each on 16 vCPUs (AMD EPYC, Intel Xeon).", "HSE06 single point, 4 runs (161 atoms): 482 to 932 s each on 16 vCPUs (AMD EPYC, Intel Xeon)."]}